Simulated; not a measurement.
{"formula": "KTlCr2O8", "space_group": "P-3", "property": "relaxed structure and formation energy", "method": {"name": "r²SCAN", "program": "dft", "known_error": "On oxides and halides in our tests, it missed measured formation enthalpies by 0.07 eV per atom and volumes by 1% on average. Its competing phases and elements may have used any of our builds. Put on one zero, their energies agreed within 0.13 meV per atom in nine of ten, but about one magnetic run in fifty ended in another state."}, "notes": ["A learned potential took the relaxation's first steps, and DFT finished it. No distortion of lower symmetry was looked for, except any that an order of spins or orbitals brings, so the crystal may be unstable against one.", "The values with spin–orbit coupling rest on a further run, with no atom moved. All the others leave it out.", "The hull is built from a list of measured and predicted phases of these elements, in the same method. Most of those were relaxed by a learned potential and then loosely by DFT, which in a few left the potential's cell as it was.", "In our tests the cohesive energies of 22 transition metals missed by 0.4 eV per atom on average, and a compound carries its elements' errors in proportion.", "Without spin–orbit coupling, which lowers free atoms of Tl, Pb, Bi and Po, the cohesive energy is too high.", "A label such as O1 counts that element's sites, in the structure's order.", "Our list of phases has no other structure of this formula, so none was compared.", "The gap in r²SCAN is typically 20 to 30% too narrow, by our tests."], "structure": {"cell": {"a": 5.272, "c": 7.772}, "sites": [["K", "1a", 0, 0, 0], ["Tl", "1b", 0, 0, 0.5], ["Cr", "2d", "1/3", "2/3", 0.2522], ["O", "2d", "1/3", "2/3", 0.047], ["O", "6g", 0.0567, 0.3504, 0.3192]], "relaxed_in": "r²SCAN", "before_relaxation": {"source": "a calculated one from the Alexandria database", "space_group": "P-3", "cell": {"a": 5.424, "c": 8.043}, "sites": [["K", "1a", 0, 0, 0], ["Tl", "1b", 0, 0, 0.5], ["Cr", "2d", "1/3", "2/3", 0.2579], ["O", "2d", "1/3", "2/3", 0.0559], ["O", "6g", 0.0681, 0.3488, 0.3223]]}}, "values": {"formation_energy_eV_per_atom": -1.678, "energy_above_hull_meV_per_atom": 10, "cohesive_energy_eV_per_atom": 4.4, "band_gap_eV": 2.42, "gap_is_direct": false, "least_direct_gap_eV": 2.58, "density_g_per_cm3": 4.22, "volume_Å3_per_atom": 15.59, "magnetic_order": "none", "formation_energy_with_spin_orbit_eV_per_atom": -1.669, "band_gap_with_spin_orbit_eV": 2.42, "least_direct_gap_with_spin_orbit_eV": 2.57, "dimensions_of_bonding": 3, "is_polar": false, "nearest_neighbours_Å": {"Cr–O": 1.6, "Tl–O": 2.22, "K–O": 3.02}, "neighbours": {"K": "12 O (6 at 3.02 and 6 at 3.07 Å) [distorted KO₁₂ cuboctahedron]", "Tl": "6 O at 2.22 Å [TlO₆ octahedron, angles 84 to 96°]", "Cr": "4 O (1 at 1.60 and 3 at 1.66 Å) [CrO₄ tetrahedron]", "O1": "1 Cr at 1.60 Å and 3 K at 3.07 Å", "O2": "1 Cr at 1.66 Å, 1 Tl at 2.22 Å (Cr–O–Tl 136°) and 1 K at 3.02 Å"}, "shortest_distances_of_other_pairs_Å": {"Tl–Cr": 3.6, "K–Cr": 3.62, "K–Tl": 3.89}, "lowest_mixture_of_other_formulas": [{"formula": "TlCrO4", "space_group": "Pnma", "share_of_atoms": 0.5, "formation_energy_eV_per_atom": -1.513, "structure_is_from": "the Materials Project"}, {"formula": "K2Cr2O7", "space_group": "C2/c", "share_of_atoms": 0.458, "formation_energy_eV_per_atom": -2.031, "structure_is_from": "the Materials Project"}, {"formula": "O2", "space_group": "C2/m", "share_of_atoms": 0.042, "formation_energy_eV_per_atom": -0.028, "structure_is_from": "the Materials Project"}], "energy_above_that_mixture_meV_per_atom": 10}, "notes_on_the_results": {"notes": ["Through its 6 O, Tl shares corners with 6 Cr. Through its 4 O, Cr shares corners with 3 Tl. That count leaves out K.", "The formation energy is relative to bcc K, hcp Tl, antiferromagnetic bcc Cr and O₂ molecules.", "No moments survive from a start with parallel spins.", "The band gap is indirect, from A to a point near k = (0.67, −0.33, 0.3). The least direct gap lies at a point near k = (0.64, −0.29, 0.35). Here k is in the reciprocal axes of the conventional cell."]}, "run_times": {"relaxation_and_ground_state": ["The learned potential PET-OMat, first guess at the structure, which DFT may not use (12 atoms): 9 s on 4 vCPUs (AMD EPYC).", "r²SCAN single point, 3 runs (12 atoms): from 9 s (36 k-points) to 25 s (192 k-points) on 4 vCPUs (Intel Xeon), summing to 47 s.", "r²SCAN relaxation (12 atoms, 48 k-points, 8 steps): 12 s on 4 vCPUs (Intel Xeon).", "r²SCAN single point with band energies, 3 runs (12 atoms, 48 k-points): from 7 s (bands at 11 k-points) to 28 s (bands at 73 k-points) on 4 vCPUs (Intel Xeon), summing to 49 s.", "r²SCAN+SOC single point with band energies (12 atoms, 36 k-points, bands at 12 k-points): 4 s on 16 vCPUs (AMD EPYC).", "Together these used 8.9 vCPU-minutes."]}}